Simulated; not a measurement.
{"formula": "Cs2PdAt6", "space_group": "Fm-3m", "property": "band gap", "method": {"name": "HSE06, without phonons or spin–orbit coupling", "program": "dft", "known_error": "In our tests HSE06 closed several narrow gaps, of up to 0.3 eV, and an optical one of 0.75 eV. A zero can also be false where the real crystal has a lower symmetry."}, "notes": ["The calculation keeps the crystal's symmetry, so it could miss a gap that needs orbitals or charges to order, or atoms to pair.", "The remaining notes are on the crystal's structure and ground state.", "Nearly all the compounds of At from which the hull is built are copies of like elements' compounds, so a missing competing phase is likelier than usual.", "Spin–orbit coupling, left out unless a result names it, is strong in At. In our r²SCAN tests it raised four astatides' formation energies by 0.2 eV per At atom, lowered KAtF₄'s by as much, and narrowed the astatides' gaps by up to 0.9 eV."], "values": {"band_gap_eV": 0.0, "band_gap_with_spin_orbit_eV": null}, "structure": {"cell": {"a": 11.502}, "sites": [["Cs", "8c", 0.25, 0.25, 0.25], ["Pd", "4a", 0, 0, 0], ["At", "24e", 0.2442, 0, 0]], "relaxed_in": "r²SCAN+rVV10", "starting_structure": "a guess, made by putting other elements into another crystal's structure, with its cell estimated from like compounds, by learned potentials and a fit to DFT's volumes"}, "ground_state": {"method": "r²SCAN+rVV10", "program": "dft", "energy_above_hull_meV_per_atom": 0, "band_gap_eV": 0.0, "band_gap_with_spin_orbit_eV": 0.0, "magnetic_order": "none"}, "notes_on_the_results": {"notes": ["HSE06 with spin–orbit coupling wasn't run, since so plain a metal would have no gap with it either."]}, "run_times": {"this_property": ["HSE06 single point with band energies (9 atoms, 4×4×4 k-mesh, bands at 1 k-point): 98 s on 16 vCPUs (Intel Xeon)."]}}